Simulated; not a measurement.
{"formula": "Ag2SnSe2S", "space_group": "Cmc2_1", "property": "point defect", "of": {"defect": "Er on Ag's site"}, "method": {"name": "r²SCAN+rVV10 supercell at one k-point, searched from several starting structures in PBEsol, corrected for its size, and set against HSE06's band edges, with the 4f electrons of Er held in the core, as many as Er³⁺ has", "program": "VASP 6.6.1, with our DFT code for the band edges and the permittivity, and pydefect 0.10.1 for the correction", "known_error": "This sort of defect wasn't checked systematically, but donors' levels deeper than 0.1 eV were 0.4 eV from measured ones on average, and anion vacancies' 0.6 eV; any level at which the 4f shell of Er gains or loses an electron is missing, and so is any charge that needs one; formation energies were 0.5 eV off for Schottky and Frenkel pairs, nearly all in halides, and a like calculation of neutral oxygen vacancies was 0.8 eV off."}, "notes": ["Charges from +2 to 0 were calculated, in a supercell of 48 atoms whose images lie 10.0 Å apart. There, at one mean-value k-point, away from Γ, VASP relaxed eleven defect structures with PBEsol, and then, with r²SCAN+rVV10, the best at each charge that the defect held. A relaxation stops, often at its first step in the second functional, once it is predicted to gain under 4 meV more in the first or 8 meV in the second, and that gain is counted. One that runs out of steps may have up to 50 meV left. The size correction (after Kumagai and Oba) uses a static permittivity of 10.4 to 13.2 by axis, from our DFT code's perturbation theory with r²SCAN. That functional gives this crystal a direct gap of only 0.35 eV, so the permittivity is a rough one, from a coarse k-mesh that avoids the points of high symmetry.", "Only the nearest neighbours are listed, so longer bonds may be left out.", "The remaining notes are on the crystal's structure and ground state.", "r²SCAN+rVV10 puts Cu's and Ag's filled d levels too high, so such a compound's gap is typically 0.6 to 1.1 eV too narrow, and can close."], "caution": "Some of these results are doubtful; see the notes after them.", "values": {"stable_charges": null, "transition_levels": null, "formation_energy_with_fermi_level_at_valence_band_top_eV": null, "formation_energy_with_fermi_level_in_mid_gap_eV": null}, "structure": {"cell": {"a": 12.493, "b": 7.324, "c": 6.826}, "sites": [["Ag", "8b", 0.1465, 0.1598, 0], ["Sn", "4a", 0, 0.3315, 0.4779], ["Se", "8b", 0.1699, 0.178, 0.3801], ["S", "4a", 0, 0.3517, 0.8466]], "relaxed_in": "r²SCAN+rVV10", "starting_structure": "a calculated one from the Alexandria database"}, "ground_state": {"method": "r²SCAN+rVV10", "program": "our DFT code", "energy_above_hull_meV_per_atom": 39, "magnetic_order": "none"}, "notes_on_the_results": {"notes": ["The band edges are HSE06's, by our DFT code, 0.8 eV apart. Aligned by the mean electrostatic potential, HSE06's valence-band top lies 0.38 eV below r²SCAN+rVV10's, and its conduction-band bottom 0.22 eV above r²SCAN+rVV10's, whose gap is 0.21 eV with the supercell's settings. These values leave out spin–orbit coupling, which hardly changes the ground state's gap. Unless it is said below, a deep level stays put while those edges move, so its depth changes by that edge's shift.", "The defect's levels aren't settled, since at a charge of 0 the whole cell rearranged. Started from the same rearrangement, the perfect supercell gains nothing that matters in PBEsol, so the rearrangement is the defect's own, and reaches too far for this cell.", "The study goes on without counting those runs of the defect, so none of the numbers below is settled. That leaves no calculated state at a charge of 0, though one there may be stable. It may lie far lower, so any formation energy below may be far too high, and any charge beyond those that were calculated is a guess. As the Fermi level rises through the gap, the defect's charge goes from +2 to +1, then 0. (+2/+1) lies 0.66 eV above the valence-band top and 0.15 eV below the conduction-band bottom. (+1/0) isn't settled: at a charge of 0, a state that holds its electron may be missing. It isn't known whether the defect can turn negative.", "At a charge of +2, it has 1 S at 2.68 Å and 4 Se at 2.72 to 2.96 Å, where Ag had 1 S at 2.53 Å and 3 Se at 2.61 to 2.71 Å, and lies 0.9 Å off the site. At a charge of +1, with one unpaired electron and 67% of the atoms' spin on one Sn, one S and two Se, it has 1 S at 2.68 Å and 4 Se at 2.70 to 2.97 Å, where Ag had 1 S at 2.53 Å and 3 Se at 2.61 to 2.71 Å, and lies 0.9 Å off the site.", "Formation energy, not settled: 1.58 eV with the Fermi level in mid-gap (0.77 eV at the valence-band top and 2.24 eV or less at the conduction-band bottom), under the conditions of growth that favour the defect most, with chemical potentials, counted from the elements at 0 K, of −5.60 eV for Er and −0.10 eV for Ag, in equilibrium with solid SnS₂ from the Materials Project, solid SnSe₂ from the Materials Project, solid Ag₈SnSe₆ from the Materials Project, solid Er₂S₃ from the Materials Project and solid AgSnSe₂ from the Materials Project. These energies put the crystal 39 meV per atom above its competing phases of other formulas, so it is taken as level with them, which narrows the chemical potentials' range or fixes them.", "At a charge of 0 at least one starting structure didn't settle, or rearranged the whole cell, and is left out. The 4f electrons of Er are held in the core, so any band edge, level or trapping that they would bring is left out.", "These further numbers aren't settled. A state at a charge of 0 isn't counted, since the whole cell rearranged. If it is counted, then by r²SCAN+rVV10's own states, at +2, +1 and 0, the metastable (+1/0) lies 0.12 eV above the valence-band top, and (+2/0) lies 0.39 eV above the valence-band top. The formation energy in mid-gap is then 1.55 eV, under the conditions of growth that favour the defect most. At a charge of +1 the search for a trapped electron found one that is bound by 0.16 eV, but only 23% of it lies on its leading atom. The distortion that traps the electron costs 0.33 eV, so that its light would peak at 0.33 eV."]}, "run_times": {"this_property": ["Our DFT code, r²SCAN single point, 2 runs (12 atoms): 26 s (36 k-points) and 39 s (120 k-points) on 4 vCPUs (Intel Xeon).", "Our DFT code, r²SCAN single point with band energies (12 atoms, 72 k-points, bands at 84 k-points): 13 s on 16 vCPUs (AMD EPYC).", "Our DFT code, r²SCAN single point with band energies, 2 runs (12 atoms): 22 s (64 k-points, bands at 4 k-points) and 36 s (72 k-points, bands at 8 k-points) on 4 vCPUs.", "Our DFT code, HSE06 single point with band energies, 2 runs (12 atoms, 60 k-points): 3.0 min (bands at 1 k-point) and 5.2 min (bands at 5 k-points) on 16 vCPUs (AMD EPYC).", "Our DFT code, HSE06 single point (12 atoms, 60 k-points): 1.9 min on 16 vCPUs (AMD EPYC).", "Our DFT code, r²SCAN DFPT permittivity and Born charges with their ground state (12 atoms, 36 k-points): 4.1 min on 16 vCPUs (AMD EPYC).", "Our DFT code, r²SCAN DFPT Γ-point phonons with their ground state (12 atoms, 36 k-points): 16 min on 16 vCPUs (AMD EPYC).", "pydefect, finite-size charge corrections, 17 runs: 2 to 5 s each on 4 vCPUs (Intel Xeon), summing to 53 s.", "Its runs, timed or not, include those on the perfect crystal, and any on an element, but not those behind its hull of competing phases."]}}